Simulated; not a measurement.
{"formula": "GaSe", "space_group": "C2/m", "property": "relaxed structure and formation energy", "method": {"name": "r²SCAN+rVV10", "program": "dft", "known_error": "On layered crystals in our tests, it missed measured formation enthalpies by 0.08 eV per atom and volumes by 1.9% on average. Its competing phases and elements may have used any of our builds. Put on one zero, their energies agreed within 0.13 meV per atom in nine of ten, but about one magnetic run in fifty ended in another state."}, "notes": ["A learned potential took the relaxation's first steps, and DFT finished it. No distortion of lower symmetry was looked for, except any that an order of spins or orbitals brings, so the crystal may be unstable against one.", "The hull is built from a list of measured and predicted phases of these elements, in the same method. Most of those were relaxed by a learned potential and then loosely by DFT, which in a few left the potential's cell as it was.", "A label such as Ga1 counts that element's sites, in the structure's order.", "The formation energy is relative to α-Ga and trigonal Se.", "The gap in r²SCAN+rVV10 is typically 20 to 30% too narrow, by our tests."], "structure": {"cell": {"a": 16.601, "b": 3.757, "c": 9.818, "beta": 104.74}, "sites": [["Ga", "4i", 0.0665, 0, 0.0876], ["Ga", "4i", 0.2539, 0, 0.699], ["Ga", "4i", 0.3623, 0, 0.5754], ["Se", "4i", 0.0441, 0, 0.3296], ["Se", "4i", 0.3438, 0, 0.3202], ["Se", "4i", 0.3423, 0, 0.9418]], "relaxed_in": "r²SCAN+rVV10", "before_relaxation": {"source": "a calculated one from the Alexandria database", "space_group": "C2/m", "cell": {"a": 17.975, "b": 3.815, "c": 10.423, "beta": 109.48}, "sites": [["Ga", "4i", 0.0655, 0, 0.0898], ["Ga", "4i", 0.259, 0, 0.6933], ["Ga", "4i", 0.3585, 0, 0.5801], ["Se", "4i", 0.0502, 0, 0.3224], ["Se", "4i", 0.3343, 0, 0.3312], ["Se", "4i", 0.3493, 0, 0.9341]]}}, "values": {"formation_energy_eV_per_atom": -0.659, "energy_above_hull_meV_per_atom": 17, "cohesive_energy_eV_per_atom": 3.53, "band_gap_eV": 1.7, "gap_is_direct": true, "least_direct_gap_eV": 1.7, "density_g_per_cm3": 5.0, "volume_Å3_per_atom": 24.67, "magnetic_order": "none", "dimensions_of_bonding": 2, "is_polar": false, "nearest_neighbours_Å": {"Ga–Ga": 2.41, "Ga–Se": 2.45}, "neighbours": {"Ga1": "1 Ga at 2.43 Å and 3 Se (2 at 2.47 and 1 at 2.50 Å) [GaSe₃, with angles of 99 and 111°]", "Ga2": "1 Ga at 2.41 Å and 3 Se at 2.46 Å [GaSe₃, with angles of 100 and 107°]", "Ga3": "1 Ga at 2.41 Å and 3 Se (1 at 2.45 and 2 at 2.46 Å) [GaSe₃, with angles of 99 and 107°]", "Se1": "3 Ga (2 at 2.46 and 1 at 2.50 Å)", "Se2": "3 Ga (1 at 2.45 and 2 at 2.46 Å)", "Se3": "3 Ga (1 at 2.46 and 2 at 2.47 Å)"}, "lowest_mixture_of_other_formulas": [{"formula": "Ga7Se10", "space_group": "R32", "share_of_atoms": 0.85, "formation_energy_eV_per_atom": -0.69, "structure_is_by_analogy": true}, {"formula": "Ga", "share_of_atoms": 0.15}], "energy_above_that_mixture_meV_per_atom": -73}, "measured": ["Measured on GaSe (phase not stated): band gap 2.0 eV (approximate value).", "Measured on GaSe (layered): band gap 2.05 eV (300 K, direct).", "Measured on GaSe (hexagonal): band gap 2.1 eV (300 K, direct).", "Measured on GaSe (hexagonal): density 5.03 g/cm³ (300 K).", "Measured on GaSe (phase not stated): density 5.03 g/cm³ (298 K).", "Measured on GaSe (hexagonal (lamellar)): density 5.01 g/cm³.", "Measured on GaSe (phase not stated): formation enthalpy -38.5 kcal/mol, or -0.835 eV/atom (298 K).", "Measured on GaSe (phase not stated): formation enthalpy -35 kcal/mol, or -0.759 eV/atom (298 K, combustion calorimetry).", "Measured on GaSe (phase not stated): formation enthalpy -38 kcal/mol, or -0.824 eV/atom (298 K).", "Measured on GaSe (ε, P-6m2): smallest direct gap 2.13 eV (single crystal, 4.2 K, magneto-optical absorption).", "Measured on GaSe (ε, P-6m2): smallest direct gap 2.03 eV (single crystal, 300 K, from excitonic lineshape fit to absorption edge, E perpendicular to c, optical absorption).", "Measured on GaSe (P63/mmc): volume 24.13 Å³/atom (diffraction).", "Measured on GaSe (P63/mmc): volume 24.24 Å³/atom (diffraction)."], "notes_on_the_results": {"notes": ["Through its 3 Se, each Ga shares corners with 6 Ga (Ga–Se–Ga 89 to 100°).", "The strongest bonds, judged by their lengths, form layers, and the shortest contact between those is Se–Se at 3.71 Å.", "The crystal lies 17 meV per atom above another structure of this formula, a measured one (COD 2105478) in space group P-6m2. That structure has a formation energy of −0.676 eV per atom and 24.5 Å³ per atom, and is listed with 8 atoms in its primitive cell. On its own mesh of k-points, that structure's gap is 1.4 eV in r²SCAN+rVV10.", "No moments survive from a start with parallel spins.", "The band gap is direct, at the zone-boundary point k = (1, 0, −0.5). Here k is in the reciprocal axes of the conventional cell."]}, "run_times": {"relaxation_and_ground_state": ["The learned potential PET-MAD, first guess at the structure, which DFT may not use (12 atoms): 14 s on 4 vCPUs (AMD EPYC).", "r²SCAN+rVV10 single point (12 atoms, 36 k-points, spin-polarised): 34 s on 4 vCPUs (AMD EPYC).", "r²SCAN+rVV10 relaxation, 2 runs (12 atoms): 12 s (144 k-points, 3 steps) and 14 s (36 k-points, 7 steps) on 16 vCPUs (AMD EPYC).", "r²SCAN+rVV10 single point with band energies (12 atoms, 36 k-points, bands at 61 k-points): 11 s on 16 vCPUs (AMD EPYC).", "r²SCAN+rVV10 single point with band energies (12 atoms, 36 k-points, bands at 5 k-points): 18 s on 4 vCPUs (AMD EPYC).", "Together these used 14 vCPU-minutes."]}}